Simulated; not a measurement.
{"formula": "Tl2NiRh3F12", "space_group": "R-3m", "property": "orbital make-up of the electronic states", "method": {"name": "r²SCAN+U (U = 2.4 eV on Ni), with Löwdin's projections of the states", "program": "our DFT code", "known_error": "In our tests on eleven compounds of Cr to Ni, VASP's U, which acts on other orbitals than our DFT code's, gave the d states 1 to 9 points more of the valence edge, in one made the lowest empty state another band's, and moved the d states' centre up by up to 0.4 eV and the anion's p down by up to 0.6 in the five where those were compared, while another choice of orbitals often changes a share by 10 to 60% of itself."}, "notes": ["Our DFT code projects the states on free atoms' orbitals, made orthogonal by Löwdin's method, and our own script averages over energy, so counts and shares are approximate.", "A shell's centre is the mean energy of the middle 80% of its filled states, over all its element's atoms, and its marks are the means around their 10% and 90% points. Its count includes its share of the bonds, so a formally empty shell has one too.", "What a shell has below the lowest energy that is counted, as in the 2s bands of N, O and F, is left out, so its count can be short.", "Energies are from the Fermi level, and states are counted down to −12 eV, or −17 for Tl 6s. A shell may have gaps between its marks, so its centre is a mean and needn't be a level. Weight in a distant band can pull a mark far out, and the centre too.", "The U lowers the filled states of the shell that it acts on and raises the empty ones, so these figures depend on its size.", "Densities of states are of both spins, and are converged to about 5%, except beside narrow peaks and in dips. Those at the Fermi level are averaged over about 0.1 eV, so beside a steep edge they take in its tail.", "The rest of the states lies in shells that aren't named, such as most elements' outer s, or in no orbital, as between the atoms. Most metals' empty p shells aren't projected on, so their neighbours' counts and shares take in part of that weight.", "These states are calculated without spin–orbit coupling, which would split Tl 6p.", "The remaining notes are on the crystal's structure and ground state.", "r²SCAN+U can choose the wrong magnetic order, or give one to a crystal that really has none."], "caution": "The crystal's structure or ground state is in some doubt; see the notes after the results.", "values": {"filled_shells": {"Tl 6s": {"electrons_per_atom": 1.9, "centre_eV": -5.08, "lower_mark_eV": -7.5, "upper_mark_eV": -4.2}, "Tl 6p": {"electrons_per_atom": 0.3, "centre_eV": -5.73, "lower_mark_eV": -7.6, "upper_mark_eV": -1.9}, "Ni 3d": {"electrons_per_atom": 8.1, "centre_eV": -4.39, "lower_mark_eV": -7.6, "upper_mark_eV": -3.2}, "Rh 4d": {"electrons_per_atom": 7.2, "centre_eV": -2.95, "lower_mark_eV": -7.8, "upper_mark_eV": -1.3}, "F 2p": {"electrons_per_atom": 5.6, "centre_eV": -6.22, "lower_mark_eV": -8.0, "upper_mark_eV": -4.1}}, "states_at_the_fermi_level_per_eV_per_atom": 0.25, "mean_states_per_eV_per_atom_in_ranges_from_the_fermi_level": {"−1.5 to 0 eV": 0.12, "−0.3 to 0 eV": 0.18, "0 to 0.3 eV": 0.1, "0 to 1.5 eV": 0.32}, "shares_at_the_fermi_level_percent": {"Rh 4d": 72, "F 2p": 21, "Tl 6p": 1, "the rest": 6}, "states_at_the_fermi_level_per_eV_per_atom_of_its_element": {"Tl 6s": 0.002, "Tl 6p": 0.015, "Ni 3d": 0.012, "Rh 4d": 1.08, "F 2p": 0.077}}, "structure": {"cell": {"a": 7.426, "c": 17.835}, "sites": [["Tl", "6c", 0, 0, 0.3435], ["Ni", "3a", 0, 0, 0], ["Rh", "9d", 0.5, 0, 0.5], ["F", "18h", 0.1317, 0.8683, 0.9418], ["F", "18h", 0.1305, 0.8695, 0.198]], "relaxed_in": "r²SCAN+U (U = 2.4 eV on Ni)", "starting_structure": "a calculated one from the Alexandria database"}, "ground_state": {"method": "r²SCAN+U", "program": "our DFT code", "energy_above_hull_meV_per_atom": 51, "magnetic_order": "ferromagnetic"}, "notes_on_the_results": {"notes": ["Within 1.5 eV of the Fermi level the density of states, per eV and atom and averaged over about 0.1 eV, is highest (0.79) at the lower end of that range. Unaveraged, it is under 0.002, as in a gap or a very light band, from about −1.02 to −0.17 eV.", "The remaining notes are on the crystal's structure and ground state.", "The electrons with a U may settle in several states, and this is the lowest that a search found in this cell.", "The ground state's Fermi level lies about 0.2 eV above a gap of about 0.9 eV, with 1 electron between them for every 18 atoms.", "The crystal comes out as a metal with its U, which suits insulators: a U favours moments, and an order of charges or orbitals that would open a gap can be missed."]}, "run_times": {"this_property": ["Our DFT code, r²SCAN+U single point with density of states (18 atoms, 6×6×6 k-mesh, 11×11×11 k-mesh for the density of states, spin-polarised): 1.7 min on 16 vCPUs (Intel Xeon)."]}}